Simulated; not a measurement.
{"formula": "MnRu", "space_group": "Pnma", "property": "magnetic ground state among collinear orders", "method": {"name": "r²SCAN", "program": "dft", "known_error": "On metals of V to Ni other than oxides and halides in our tests, it told rightly whether a magnet has a net moment or is an antiferromagnet in 82 of 96, made strong magnets' net moments 14% too large on average, and gave moments to 13 of 22 that have no magnetic order. Its competing phases and elements may have used any of our builds. Put on one zero, their energies agreed within 0.13 meV per atom in nine of ten, but about one magnetic run in fifty ended in another state."}, "notes": ["The moments are spins alone, and a site's is that within a sphere whose radius is about 0.4 of its atom's shortest bond.", "Plain r²SCAN's moments in the antiferromagnetic metals that we tested were about right where the measured ones are large, but 1 to 2 μB too high where those are about 2 μB or less. Plain r²SCAN also gives moments, small or large, to many metals that have no magnetic order.", "r²SCAN's large moments on Mn made several metals' volumes over 5% too large in our tests."], "caution": "Some of these results are doubtful; see the notes after them.", "values": {"magnetic_order": "antiferromagnetic", "kind_of_order_is_decided_in_this_method": true, "net_moment_μB_per_formula_unit": 0.0, "site_moments_μB": {"Mn": [3.45, -3.45], "Ru": [0.04, -0.04]}, "list_of_orders": [{"order": "the ground state's order (spins opposed in all of the Mn–Mn pairs at 2.74 Å, all at 2.76 Å and none at 5.25 Å)", "energy_meV_per_magnetic_atom": -137}, {"order": "spins opposed in half of the Mn–Mn pairs at 2.74 Å, all at 2.76 Å and none at 5.25 Å", "energy_meV_per_magnetic_atom": -96}, {"order": "spins opposed in half of the Mn–Mn pairs at 2.74 Å, half at 2.76 Å and none at 5.25 Å", "energy_meV_per_magnetic_atom": -82}, {"order": "spins opposed in half of the Mn–Mn pairs at 2.74 Å, half at 2.76 Å and all at 5.25 Å", "energy_meV_per_magnetic_atom": -62}, {"order": "parallel spins on Mn with Ru opposed", "energy_meV_per_magnetic_atom": 0}]}, "structure": {"cell": {"a": 4.689, "b": 4.321, "c": 5.315}, "sites": [["Mn", "4c", 0.0894, 0.25, 0.1279], ["Ru", "4c", 0.0813, 0.25, 0.622]], "relaxed_in": "r²SCAN", "starting_structure": "a calculated one from the Alexandria database"}, "ground_state": {"method": "r²SCAN", "program": "dft", "energy_above_hull_meV_per_atom": 49}, "notes_on_the_results": {"notes": ["By their coarse meshes of k-points, the list's energies can be several meV off.", "The crystal lies 49 meV per atom above another structure of this formula, one built by analogy in space group Pm-3m.", "Spins are opposed in all of the Mn–Mn pairs at 2.68 Å and in none at 3.74 Å. The spins form alternating (001) layers, 1.4 Å apart.", "This is the lowest state found from 14 collinear starts. The list's distances and energies, per Mn, are from rougher runs with fewer k-points, on the structure relaxed from parallel spins. With the two compared states relaxed and with the full k-points, this state lies 198 meV per Mn below the state whose large Mn spins are parallel. The list leaves out further states, from −58 up."]}}